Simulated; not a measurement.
{"formula": "LaRhO3", "space_group": "Pnma", "property": "formation and cohesive energy", "units": {"formation energy": "eV per atom", "cohesive energy": "eV per atom"}, "notes": ["The measured volume is a single paper's, mostly at room temperature, and other papers' can differ from it by 1 or 2%.", "These energies are for 0 K, without zero-point motion, and without spin–orbit coupling unless their method names it.", "The starting structure is a measured one from the Crystallography Open Database, with 20 atoms in the primitive cell.", "A method without structure_from relaxed the crystal itself. Its time sums all of its runs on this crystal, with any search of magnetic orders. A method with structure_from starts from that ground state, whose runs its time leaves out, and so does one with relaxed_again_from, which then relaxes the crystal by its own method. Runs on elements and free atoms, which many crystals share, are mostly left out too. Machines differ, so like runs' times can differ severalfold. K-points are counted before symmetry."], "calculated": {"the local density approximation": [{"method": "LDA", "program": "our DFT code", "notes": ["Its PAW files were made for PBE, and in tests two programs' LDA formation energies typically differed by 0.01 eV per atom, and by 0.02 in oxides."], "values": {"formation energy": -2.462}, "volume_above_measured_percent": -4.0, "vCPU_hours": 0.23, "longest_run": "Our DFT code, LDA single point (20 atoms, 192 k-points): 40 s on 4 vCPUs (Intel Xeon)"}], "GGAs": [{"method": "BLYP", "program": "our DFT code", "values": {"formation energy": -2.232}, "volume_above_measured_percent": 7.4, "vCPU_hours": 0.19, "longest_run": "Our DFT code, BLYP single point with band energies (20 atoms, 96 k-points, bands at 11 k-points): 33 s on 4 vCPUs (Intel Xeon)"}, {"method": "PBE", "program": "VASP 6.6.1", "values": {"formation energy": -2.12}, "volume_above_measured_percent": 2.8}, {"method": "PBE", "program": "our DFT code", "values": {"formation energy": -2.113}, "volume_above_measured_percent": 2.8, "vCPU_hours": 0.2, "longest_run": "Our DFT code, PBE single point (20 atoms, 192 k-points): 33 s on 4 vCPUs (Intel Xeon)"}, {"method": "PBEsol", "program": "our DFT code", "values": {"formation energy": -2.201}, "volume_above_measured_percent": -1.4, "vCPU_hours": 0.14, "longest_run": "Our DFT code, PBEsol single point with band energies (20 atoms, 96 k-points, bands at 11 k-points): 29 s on 4 vCPUs (Intel Xeon)"}, {"method": "PBEsol", "program": "VASP 6.6.1", "values": {"formation energy": -2.212}, "volume_above_measured_percent": -1.4}, {"method": "revPBE", "program": "our DFT code", "values": {"formation energy": -1.958}, "volume_above_measured_percent": 4.8, "vCPU_hours": 0.21, "longest_run": "Our DFT code, revPBE single point with band energies (20 atoms, 96 k-points, bands at 11 k-points): 32 s on 4 vCPUs (Intel Xeon)"}, {"method": "RPBE", "program": "our DFT code", "values": {"formation energy": -1.945}, "volume_above_measured_percent": 5.5, "vCPU_hours": 0.19, "longest_run": "Our DFT code, RPBE relaxation (20 atoms, 72 k-points, 6 steps): 31 s on 4 vCPUs (Intel Xeon)"}], "GGAs with dispersion forces": [{"method": "BEEF-vdW", "program": "VASP 6.6.1", "values": {"formation energy": -2.153}, "volume_above_measured_percent": 4.7}, {"method": "optB86b-vdW", "program": "VASP 6.6.1", "values": {"formation energy": -2.322}, "volume_above_measured_percent": 0.7}, {"method": "optB88-vdW", "program": "VASP 6.6.1", "values": {"formation energy": -2.404}, "volume_above_measured_percent": 2.3}, {"method": "PBE+D3", "program": "our DFT code", "values": {"formation energy": -2.174}, "volume_above_measured_percent": 0.8, "vCPU_hours": 0.19, "longest_run": "Our DFT code, PBE+D3 relaxation (20 atoms, 72 k-points, 6 steps): 29 s on 4 vCPUs (Intel Xeon)"}, {"method": "rev-vdW-DF2", "program": "VASP 6.6.1", "values": {"formation energy": -2.309}, "volume_above_measured_percent": 0.9}, {"method": "revPBE+D3", "program": "our DFT code", "values": {"formation energy": -2.075}, "volume_above_measured_percent": 0.8, "vCPU_hours": 0.2, "longest_run": "Our DFT code, revPBE+D3 single point (20 atoms, 192 k-points): 32 s on 4 vCPUs (Intel Xeon)"}, {"method": "rVV10", "program": "VASP 6.6.1", "values": {"formation energy": -2.35}, "volume_above_measured_percent": 5.0}, {"method": "vdW-DF-cx", "program": "VASP 6.6.1", "values": {"formation energy": -2.267}, "volume_above_measured_percent": -0.6}, {"method": "vdW-DF2", "program": "VASP 6.6.1", "values": {"formation energy": -2.468}, "volume_above_measured_percent": 10.4}, {"method": "vdW-DF3-opt2", "program": "VASP 6.6.1", "values": {"formation energy": -2.345}, "volume_above_measured_percent": 0.5}], "meta-GGAs": [{"method": "LAK", "program": "VASP 6.6.1", "values": {"formation energy": -2.48}, "volume_above_measured_percent": 5.0, "notes_on_the_results": {"notes": ["Its formation energy is from double hcp La (space group P6_3/mmc, antiferromagnetic in LAK, unlike the real metal), fcc Rh (space group Fm-3m) and O₂ molecules."]}}, {"method": "MS2", "program": "VASP 6.6.1", "values": {"formation energy": -2.33}, "volume_above_measured_percent": -0.1}, {"method": "revTPSS", "program": "VASP 6.6.1", "notes": ["In our tests this functional took one or more elements, which it isn't run on, to energies that seem too low by over 0.1 eV per atom. A compound could do the same."], "values": {"formation energy": -2.164}, "volume_above_measured_percent": 0.5}, {"method": "r²SCAN", "program": "our DFT code", "values": {"formation energy": -2.389, "cohesive energy": 5.97}, "volume_above_measured_percent": 0.8, "vCPU_hours": 0.2, "longest_run": "Our DFT code, r²SCAN single point (20 atoms, 192 k-points): 25 s on 4 vCPUs (AMD EPYC)"}, {"method": "r²SCAN", "program": "VASP 6.6.1", "values": {"formation energy": -2.402, "cohesive energy": 5.96}, "volume_above_measured_percent": 0.8}, {"method": "r²SCAN", "program": "ABINIT 10.8.3", "notes": ["With this program's PAW files, the formation energies of some oxides, nitrides and fluorides lay 0.04 to 0.07 eV per atom from another program's in tests."], "values": {"formation energy": -2.368}, "volume_above_measured_percent": 1.4}, {"method": "r²SCAN+D3", "program": "our DFT code", "values": {"formation energy": -2.421}, "volume_above_measured_percent": -0.1, "vCPU_hours": 0.22, "longest_run": "Our DFT code, r²SCAN+D3 single point (20 atoms, 150 k-points): 36 s on 4 vCPUs (Intel Xeon)"}, {"method": "r²SCAN+D4", "program": "our DFT code", "values": {"formation energy": -2.434}, "volume_above_measured_percent": 0.0, "vCPU_hours": 0.23, "longest_run": "Our DFT code, r²SCAN+D4 single point (20 atoms, 192 k-points): 48 s on 4 vCPUs (Intel Xeon)"}, {"method": "r²SCAN+rVV10", "program": "our DFT code", "values": {"formation energy": -2.447, "cohesive energy": 6.17}, "volume_above_measured_percent": -0.2, "vCPU_hours": 0.24, "longest_run": "Our DFT code, r²SCAN+rVV10 single point (20 atoms, 36 k-points, spin-polarised): 28 s on 4 vCPUs (Intel Xeon)"}, {"method": "SCAN", "program": "VASP 6.6.1", "values": {"formation energy": -2.463}, "volume_above_measured_percent": 0.2}], "hybrid functionals": [{"method": "B3LYP", "program": "our DFT code", "values": {"formation energy": -2.444}, "volume_above_measured_percent": 3.6, "vCPU_hours": 2.8, "longest_run": "Our DFT code, B3LYP single point (20 atoms, 32 k-points, spin-polarised): 3.5 min on 16 vCPUs (Intel Xeon)"}, {"method": "HSE06", "program": "our DFT code", "values": {"formation energy": -2.305}, "volume_above_measured_percent": -0.6, "vCPU_hours": 2.3, "longest_run": "Our DFT code, HSE06 single point (20 atoms, 32 k-points, spin-polarised): 2.5 min on 16 vCPUs (AMD EPYC)"}, {"method": "HSE06", "program": "VASP 6.6.1", "values": {"formation energy": -2.305}, "volume_above_measured_percent": -0.8, "notes_on_the_results": {"notes": ["Its formation energy is from double hcp La (space group P6_3/mmc), fcc Rh (space group Fm-3m, ferromagnetic in the lowest state that our search found in HSE06, unlike the real metal) and O₂ molecules."]}}, {"method": "HSE06+D3", "program": "our DFT code", "values": {"formation energy": -2.364}, "volume_above_measured_percent": -3.1, "vCPU_hours": 2.0, "longest_run": "Our DFT code, HSE06+D3 single point (20 atoms, 32 k-points, spin-polarised): 2.4 min on 16 vCPUs (AMD EPYC)"}, {"method": "HSEsol", "program": "our DFT code", "values": {"formation energy": -2.392}, "volume_above_measured_percent": -3.2, "vCPU_hours": 5.4, "longest_run": "Our DFT code, HSEsol relaxation (20 atoms, 32 k-points, 7 steps): 6.0 min on 16 vCPUs (AMD EPYC)"}, {"method": "PBE0", "program": "our DFT code", "values": {"formation energy": -2.345}, "volume_above_measured_percent": -0.5, "vCPU_hours": 2.3, "longest_run": "Our DFT code, PBE0 single point (20 atoms, 32 k-points, spin-polarised): 2.5 min on 16 vCPUs (AMD EPYC)"}, {"method": "r²SCAN0", "program": "our DFT code", "values": {"formation energy": -2.541}, "volume_above_measured_percent": -1.3, "vCPU_hours": 2.8, "longest_run": "Our DFT code, r²SCAN0 single point (20 atoms, 32 k-points, spin-polarised): 3.9 min on 16 vCPUs (AMD EPYC)"}, {"method": "r²SCANh", "program": "our DFT code", "values": {"formation energy": -2.445}, "volume_above_measured_percent": -0.1, "vCPU_hours": 2.5, "longest_run": "Our DFT code, r²SCANh single point (20 atoms, 32 k-points, spin-polarised): 3.3 min on 16 vCPUs (AMD EPYC)"}]}, "without_a_value": [{"methods": ["AM05 in VASP"], "why": "It ran, and gave no value of this that we count. Its report says: Elemental O couldn't be calculated in AM05, so there is no formation energy."}, {"methods": ["r²SCAN-L in VASP"], "why": "Our set-up doesn't run it."}, {"methods": ["OFR2 in VASP"], "why": "Our set-up doesn't run it."}]}